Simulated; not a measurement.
{"formula": "Rb2CdGeBr6", "space_group": "R-3", "property": "spin–orbit splittings at the band edges", "method": {"name": "r²SCAN with spin–orbit coupling", "program": "dft", "known_error": "In our tests on 11 semiconductors with no atom heavier than tellurium, r²SCAN's split-off energies were typically 5% under the measured ones (in Carrier and Wei, arXiv:cond-mat/0403409), while its gaps are usually too narrow, and its spin splittings have had only one test against measurement (Sakano et al., arXiv:1205.3005)."}, "notes": ["The bands, and so the gap, were made self-consistent with spin–orbit coupling, with no atom moved.", "The crystal has an inversion, which with time reversal keeps every level twofold, so no band's spins are split.", "Coordinates of k are in the reciprocal axes of the conventional cell.", "The remaining notes are on the crystal's structure and ground state.", "The gap of a halide in r²SCAN+rVV10 is typically 25 to 35% too narrow, by our tests."], "values": {"r²SCAN_gap_without_the_coupling_eV": 1.77, "r²SCAN_gap_with_the_coupling_eV": 1.75, "valence_top_at": "zone-boundary point k = (0, 0.5, 1)", "conduction_bottom_at": "zone-boundary point k = (0.5, 0, 0.5)", "valence_spin_splitting_meV": 0, "valence_spin_splitting_coefficient_α_eV_Å": 0, "conduction_spin_splitting_meV": 0, "conduction_spin_splitting_coefficient_α_eV_Å": 0}, "structure": {"cell": {"a": 7.77, "c": 18.488}, "sites": [["Rb", "6c", 0, 0, 0.2502], ["Cd", "3a", 0, 0, 0], ["Ge", "3b", 0, 0, 0.5], ["Br", "18f", -0.0005, 0.443, 0.25]], "relaxed_in": "r²SCAN+rVV10", "starting_structure": "a calculated one from the Alexandria database"}, "ground_state": {"method": "r²SCAN+rVV10", "program": "dft", "energy_above_hull_meV_per_atom": 35, "magnetic_order": "none"}, "notes_on_the_results": {"notes": ["Without the coupling, neither edge is a threefold level that lies clear of the other bands, so no split-off energy is given."]}, "run_times": {"this_property": ["r²SCAN single point, 2 runs (10 atoms): 8 s (3×3×3 k-mesh) and 16 s (5×5×5 k-mesh) on 4 vCPUs (Intel Xeon).", "r²SCAN single point with band energies, 2 runs (10 atoms, 3×3×3 k-mesh, bands at 48 k-points): 17 to 18 s each on 4 vCPUs (Intel Xeon).", "r²SCAN+SOC single point with band energies (10 atoms, 3×3×3 k-mesh, with a search for the band edges over many further k-points): 10 s on 16 vCPUs (Intel Xeon).", "Together these used 6.6 vCPU-minutes."]}}